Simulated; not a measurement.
{"formula": "Y6IrI10", "space_group": "P-1", "property": "electric field gradients and quadrupole couplings", "method": {"name": "r²SCAN+rVV10", "program": "dft", "known_error": "These runs use the DFT code's usual PAW data, as the ground state did."}, "notes": ["The gradients are for atoms at rest. Vzz is the tensor's principal value of largest size. A coupling is the size of eQVzz/h, for the isotope's tabulated quadrupole moment Q (Stone, IAEA, INDC(NDS)-0833, 2021). A site's number counts its element's sites in the structure's order.", "Spin–orbit coupling is left out, which can move the gradients at and beside Ir and I. In our tests it moved some heavy elements' by next to nothing, and Bi's in Bi₂Se₃ by over half.", "The gradients are those of the magnetic state, whose order, uneven filling of the orbitals or slight distortion can give a site a gradient or an asymmetry that the structure's symmetry forbids. Where it makes a site's atoms differ, the largest is given. An NQR line leaves out the hyperfine field of that order, which would split it.", "The remaining notes are on the crystal's structure and ground state.", "r²SCAN+rVV10 can choose the wrong magnetic order, or give one to a crystal that really has none."], "caution": "Some of these results are doubtful; see the notes after them.", "structure": {"cell": {"a": 7.621, "b": 9.524, "c": 9.621, "alpha": 107.77, "beta": 97.2, "gamma": 105.14}, "sites": [["Y", "2i", 0.0294, 0.7171, 0.9163], ["Y", "2i", 0.115, 0.0403, 0.7532], ["Y", "2i", 0.3583, 0.1288, 0.1693], ["Ir", "1a", 0, 0, 0], ["I", "2i", 0.0876, 0.3736, 0.8162], ["I", "2i", 0.209, 0.7316, 0.6428], ["I", "2i", 0.2705, 0.0919, 0.468], ["I", "2i", 0.3615, 0.4615, 0.2771], ["I", "2i", 0.451, 0.8102, 0.0932]], "relaxed_in": "r²SCAN+rVV10", "starting_structure": "a calculated one from the Materials Project"}, "values": {"sites": {"Y1": {"Vzz_1e21_V_per_m2": -4.06, "asymmetry": 0.42}, "Y2": {"Vzz_1e21_V_per_m2": -8.04, "asymmetry": 0.3}, "Y3": {"Vzz_1e21_V_per_m2": -8.63, "asymmetry": 0.37}, "Ir": {"Vzz_1e21_V_per_m2": 49.0, "asymmetry": 0.05, "Vzz_axis": "towards a neighbouring Y", "isotope": "191Ir", "quadrupole_coupling_size_MHz": 966, "highest_NQR_line_MHz": 483}, "I1": {"Vzz_1e21_V_per_m2": -18.5, "asymmetry": 0.85, "isotope": "127I", "quadrupole_coupling_size_MHz": 308, "highest_NQR_line_MHz": 83.5}, "I2": {"Vzz_1e21_V_per_m2": 4.94, "asymmetry": 0.51, "isotope": "127I", "quadrupole_coupling_size_MHz": 82.1, "highest_NQR_line_MHz": 23.5}, "I3": {"Vzz_1e21_V_per_m2": -19.0, "asymmetry": 0.82, "isotope": "127I", "quadrupole_coupling_size_MHz": 315, "highest_NQR_line_MHz": 85.9}, "I4": {"Vzz_1e21_V_per_m2": -11.3, "asymmetry": 0.52, "isotope": "127I", "quadrupole_coupling_size_MHz": 187, "highest_NQR_line_MHz": 53.6}, "I5": {"Vzz_1e21_V_per_m2": 8.96, "asymmetry": 0.26, "isotope": "127I", "quadrupole_coupling_size_MHz": 149, "highest_NQR_line_MHz": 44.1}}}, "ground_state": {"method": "r²SCAN+rVV10", "program": "dft", "energy_above_hull_meV_per_atom": 0, "magnetic_order": "ferromagnetic", "kind_of_order_is_decided_in_this_method": false}, "notes_on_the_results": {"notes": ["By Löwdin's projections in the DFT code, Ir's d orbitals hold 7.90 electrons, and dxy + dx²−y² − (dxz + dyz)/2 − dz² is −0.01, with z along the axis of Vzz. These counts move charge from anions to cations, so they compare only between sites with like neighbours, and to about 0.03 electron. A positive imbalance makes Vzz more positive, but uneven p orbitals, which aren't counted, often outweigh it.", "The gradient at Ir is less sure than the known error says.", "Where the asymmetry is near 1, Vzz's sign and axis say little.", "The remaining notes are on the crystal's structure and ground state.", "The magnetic order is undecided, since a rougher run with opposed spins, which are slight within the atomic spheres, ended near or below parallel spins and wasn't followed up.", "In r²SCAN+rVV10, a gap as narrow as this crystal's is often half the real one, or less."]}, "run_times": {"this_property": ["r²SCAN+rVV10 single point with electric field gradients (17 atoms, 80 k-points, spin-polarised): 4.6 min on 16 vCPUs (Intel Xeon).", "r²SCAN+rVV10 single point (17 atoms, 80 k-points, spin-polarised): 2.4 min on 16 vCPUs (AMD EPYC).", "Together these used 1.8 vCPU-hours."]}}